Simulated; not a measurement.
{"formula": "Ba3GeS5", "space_group": "I4/mcm", "property": "electric field gradients and quadrupole couplings", "method": {"name": "r²SCAN+rVV10", "program": "dft", "known_error": "In our tests on 74 crystals, 83 quadrupole couplings of various elements lay typically 10% from the measured ones, and within 25% four times in five, though small ones can be far off."}, "notes": ["The gradients are for atoms at rest. Vzz is the tensor's principal value of largest size. A coupling is the size of eQVzz/h, for the isotope's tabulated quadrupole moment Q (Stone, IAEA, INDC(NDS)-0833, 2021). A site's number counts its element's sites in the structure's order.", "The remaining notes are on the crystal's structure and ground state.", "The gap in r²SCAN+rVV10 is typically 20 to 30% too narrow, by our tests."], "values": {"sites": {"Ba1": {"Vzz_1e21_V_per_m2": -5.42, "asymmetry": 0.0, "isotope": "137Ba", "quadrupole_coupling_size_MHz": 30.9, "highest_NQR_line_MHz": 15.5}, "Ba2": {"Vzz_1e21_V_per_m2": -13.2, "asymmetry": 0.05, "isotope": "137Ba", "quadrupole_coupling_size_MHz": 75.2, "highest_NQR_line_MHz": 37.6}, "Ge": {"Vzz_1e21_V_per_m2": -1.54, "asymmetry": 0.0, "isotope": "73Ge", "quadrupole_coupling_size_MHz": 7.28, "highest_NQR_line_MHz": 1.21}, "S1": {"Vzz_1e21_V_per_m2": 1.75, "asymmetry": 0.0, "Vzz_axis": "along c (towards a neighbouring Ba)", "isotope": "33S", "quadrupole_coupling_size_MHz": 2.93, "highest_NQR_line_MHz": 1.47}, "S2": {"Vzz_1e21_V_per_m2": 13.0, "asymmetry": 0.11, "Vzz_axis": "towards a neighbouring Ge", "isotope": "33S", "quadrupole_coupling_size_MHz": 21.8, "highest_NQR_line_MHz": 10.9}}}, "structure": {"cell": {"a": 8.416, "c": 13.759}, "sites": [["Ba", "4a", 0, 0, 0.25], ["Ba", "8h", 0.1638, 0.6638, 0], ["Ge", "4b", 0, 0.5, 0.25], ["S", "4c", 0, 0, 0], ["S", "16l", 0.1453, 0.6453, 0.3482]], "relaxed_in": "r²SCAN+rVV10", "starting_structure": "a calculated one from the Alexandria database"}, "ground_state": {"method": "r²SCAN+rVV10", "program": "dft", "energy_above_hull_meV_per_atom": 18, "magnetic_order": "none"}, "notes_on_the_results": {"notes": ["By Löwdin's projections, S1's p orbital along the axis of Vzz holds 1.62 electrons, and the two across it 1.62 each on average; S2's p orbital along the axis of Vzz holds 1.32 electrons, and the two across it 1.69 each on average. These counts move charge from anions to cations, so they compare only between sites with like neighbours, and to about 0.03 electron. In our tests such counts followed large changes of a gradient, but not always those of about 10%.", "The remaining notes are on the crystal's structure and ground state.", "The crystal lies 18 meV per atom above another structure of this formula, a measured one (COD 1562237) in space group Pnma."]}, "run_times": {"this_property": ["r²SCAN+rVV10 single point with electric field gradients (18 atoms, 75 k-points): 26 s on 4 vCPUs (AMD EPYC).", "r²SCAN+rVV10 single point (18 atoms, 75 k-points): 33 s on 4 vCPUs (AMD EPYC).", "Together these used 3.9 vCPU-minutes."]}}